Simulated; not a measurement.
{"formula": "Nd3Ga", "space_group": "Pm-3m", "property": "orbital make-up of the electronic states", "method": {"name": "r²SCAN, with Löwdin's projections of the states", "program": "our DFT code", "known_error": "In our tests on 61 crystals, our DFT code and VASP agreed within 0.05 eV on a centre and 1 point on a share nine times in ten, but another choice of orbitals often changes a share by 10 to 60% of itself, and typically moves a centre by 0.1 eV, or by 0.3 for an early metal's d and 0.7 for a metal's p."}, "notes": ["Our DFT code projects the states on free atoms' orbitals, made orthogonal by Löwdin's method, and our own script averages over energy, so counts and shares are approximate.", "A shell's centre is the mean energy of the middle 80% of its filled states, over all its element's atoms, and its marks are the means around their 10% and 90% points. Its count includes its share of the bonds, so a formally empty shell has one too.", "Energies are from the Fermi level, and states are counted down to −17 eV. A shell may have gaps between its marks, so its centre is a mean and needn't be a level. Weight in a distant band can pull a mark far out, and the centre too.", "Densities of states are of both spins, and are converged to about 5%, except beside narrow peaks and in dips. Those at the Fermi level are averaged over about 0.1 eV, so beside a steep edge they take in its tail.", "The rest of the states lies in shells that aren't named, such as most elements' outer s, or in no orbital, as between the atoms. Most metals' empty p shells aren't projected on, so their neighbours' counts and shares take in part of that weight.", "The d shell of Nd is wide enough to take in part of the neighbours' states, so its weight in the filled states and at the Fermi level can be too high.", "The remaining notes are on the crystal's structure and ground state.", "A real form can lie above another if it is made at high pressure or temperature. DFT can also misrank two forms, as r²SCAN puts rutile above anatase, and hcp Co above bcc.", "Nd is calculated as trivalent, with its 4f electrons held in the core, so their moment and levels are left out. Its PAW file is pslibrary's, regenerated with an added f projector that was set by agreement with VASP."], "caution": "The crystal's structure or ground state is in some doubt; see the notes after the results.", "values": {"filled_shells": {"Nd 5d": {"electrons_per_atom": 2.3, "centre_eV": -1.13, "lower_mark_eV": -3.3, "upper_mark_eV": -0.2}, "Ga 4s": {"electrons_per_atom": 1.2, "centre_eV": -5.78, "lower_mark_eV": -6.2, "upper_mark_eV": -5.1}, "Ga 4p": {"electrons_per_atom": 2.3, "centre_eV": -1.34, "lower_mark_eV": -2.4, "upper_mark_eV": -0.4}}, "states_at_the_fermi_level_per_eV_per_atom": 1.3, "mean_states_per_eV_per_atom_in_ranges_from_the_fermi_level": {"−1.5 to 0 eV": 1.09, "−0.3 to 0 eV": 1.09, "0 to 0.3 eV": 1.11, "0 to 1.5 eV": 1.05}, "shares_at_the_fermi_level_percent": {"Nd 5d": 79, "Ga 4p": 14, "the rest": 6}, "states_at_the_fermi_level_per_eV_per_atom_of_its_element": {"Nd 5d": 1.37, "Ga 4s": 0.008, "Ga 4p": 0.75}}, "structure": {"cell": {"a": 4.849}, "sites": [["Nd", "3c", 0, 0.5, 0.5], ["Ga", "1a", 0, 0, 0]], "relaxed_in": "r²SCAN", "starting_structure": "a calculated one from the Materials Project"}, "ground_state": {"method": "r²SCAN", "program": "our DFT code", "energy_above_hull_meV_per_atom": 73, "magnetic_order_without_4f_moments": "none"}, "notes_on_the_results": {"notes": ["Within 1.5 eV of the Fermi level the density of states, per eV and atom and averaged over about 0.1 eV, is highest (1.89) at +1.40 eV. Within 1.5 eV of the Fermi level it is lowest (0.55) at +0.95 eV.", "The remaining notes are on the crystal's structure and ground state.", "Another structure of this formula, one from Alexandria in space group I-4, lies 29 meV per atom below the crystal."]}, "run_times": {"this_property": ["Our DFT code, r²SCAN single point with density of states (4 atoms, 8×8×8 k-mesh, 14×14×14 k-mesh for the density of states): 12 s on 4 vCPUs (AMD EPYC)."]}}